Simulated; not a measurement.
{"material": "amorphous Ge₉Se₅₄Te₃₇", "family": "selector and phase-change alloys", "design": {"base": "Se", "second": "Te", "second_percent": 37, "third": "Ge", "third_percent": 9, "fourth": null, "fourth_percent": 0}, "nominal_atomic_percent": {"Ge": 9.0, "Se": 54.0, "Te": 37.0}, "method": "A learned potential (a NEP) cooled 6 melts of about 100 atoms (starting temperature 1200 K) at 0.7 K/ps, under 0.3 GPa, and another, PET-MAD, annealed them. r²SCAN+rVV10 then relaxed each glass's atoms and volume at 0 K. The melts were cooled under a load, which was chosen to bring six trial glasses near their measured densities. So fast a quench leaves more disorder than a real glass has, and the composition may really crystallise or unmix. The cells were relaxed in r²SCAN+rVV10 at one k-point, without spin, first by VASP and then more tightly by our DFT code, which moved a cell's atoms by up to 0.43 Å. The density, the neighbours, the spectrum and HSE06's levels are our DFT code's, of the cells as it left them. The moduli, the formation energy and any dielectric constant are VASP's, of the cells as VASP had left them. A cell counts as relaxed if no force is over 0.15 eV/Å. A learned potential proposes how the ions follow a strain or a field, and directions in which it slides are pinned. That can leave one cell's modulus a fifth too high. The moduli are Voigt's averages, an upper bound. Neighbours are counted within 0.4 Å of the sum of their covalent radii but not across four-membered rings, and their means are over the atoms. The mean bond length averages each kind of bond's median. The formation energy is from the elements' crystals and molecules, whose runs had their own cutoff and k-meshes, with no correction. The electrons' responses are plain r²SCAN's. The spectrum is our DFT code's, of independent electrons on a 2×2×2 mesh, with the empty bands raised by HSE06's shift. Tauc's line is fitted where α is 100,000 to 400,000 per cm. The index is at 1550 nm, from that spectrum alone. The index leaves out the defects' absorption, below the Tauc gap or under 0.25 eV in r²SCAN. From that cut up to the foot of the range of Tauc's fit, or to 0.2 eV above the cut if that is higher, ε₂ is capped by a curve of Tauc's form, (1 − cut/E)², which is scaled to meet the spectrum there, so that ε₂ falls to zero with no step. That shape is a choice. The index's standard error holds the cut and the cap still. A nearly gapless cell's index can be a fifth from the others'. The gap between a cell's HSE06 levels is left out where its gap at Γ in r²SCAN+rVV10 is under 0.25 eV, as such a cell may have a lower state with spin. In plain r²SCAN the mean gap of the cells whose HSE06 gaps are given is 0.51 eV at Γ, but 0.39 eV on the spectrum's mesh, so a gap at Γ can overstate a cell's band gap.", "check_against_measurements": {"summary": "Against measurements on chalcogenide films and glasses, this method's mean error, and its root-mean-square error in a change, were: density 3% low and 4% (32 cases, and 1 with no value); Young's modulus 14% low and 20% (32 cases); index 7% high and 11% (18 cases); dielectric constant κ 4% high and 24% (8 cases, and 2 with no value); Tauc gap 22% low and 29% (27 cases). Over amorphous materials of all sorts, they were 1% high and 2% for 50 bond lengths, and 1% high and 13% for 53 coordination numbers. Between like materials the Tauc gap did no better than predicting no change. There were too few cases to judge dielectric constant κ. No formation energy or thermal conductivity was compared. The check didn't have the cap on the spectrum, or our DFT code's relaxation, spectra and levels, so the errors with those are untested.", "properties": {"density": {"bar": "met", "least_change_taken_as_resolved": "10%"}, "Young's modulus": {"bar": "missed, with an error in a change of 20%, against a bar of 13% and 44% for predicting no change", "least_change_taken_as_resolved": "22%"}, "refractive index": {"bar": "missed, with an error in a change of 11%, against a bar of 3.5% and 22% for predicting no change", "least_change_taken_as_resolved": "13%"}, "mean bond length": {"bar": "missed, with an error in a change of 2.7% among films, against a bar of 2% and 22% for predicting no change", "least_change_taken_as_resolved": "4%"}, "mean coordination number": {"bar": "missed, with an error in a change of 13% (15% among films), against a bar of 10% and 69% for predicting no change", "least_change_taken_as_resolved": "17%"}}, "failed": {"Tauc gap, between like materials": "an error in a change of 29%, against a bar of 9% and 24% for predicting no change"}}, "density_g_per_cm3": {"mean": 4.893, "standard_error": 0.024, "cells": 6}, "youngs_modulus_gpa": null, "refractive_index": {"mean": 3.395, "standard_error": 0.045, "cells": 6}, "static_dielectric_constant": {"mean": 17.625, "standard_error": 2.404, "cells": 2}, "tauc_gap_ev": {"mean": 0.923, "standard_error": 0.037, "cells": 6}, "mean_coordination": {"mean": 2.283, "standard_error": 0.023, "cells": 6}, "mean_bond_length_angstrom": {"mean": 2.535, "standard_error": 0.009, "cells": 6}, "formation_energy_ev_per_atom": {"mean": 0.021, "standard_error": 0.002, "cells": 6}, "reuss_lower_bound_on_youngs_modulus_gpa": null, "neighbours": {"Ge": {"Se": {"number": 3.907, "median_distance_angstrom": 2.384}, "Te": {"number": 0.093, "median_distance_angstrom": 2.608}}, "Se": {"Ge": {"number": 0.651, "median_distance_angstrom": 2.384}, "Se": {"number": 0.438, "median_distance_angstrom": 2.364}, "Te": {"number": 0.917, "median_distance_angstrom": 2.589}}, "Te": {"Ge": {"number": 0.023, "median_distance_angstrom": 2.608}, "Se": {"number": 1.338, "median_distance_angstrom": 2.589}, "Te": {"number": 0.91, "median_distance_angstrom": 2.811}}}, "spectrum": {"note": "Near and below the gap it includes the defect states that so fast a quench leaves. There one cell's transition can dominate, and so coarse a mesh can exaggerate it. Points that those lowest transitions dominate are left out.", "photon_energy_ev": [0.9, 1.4, 1.9, 2.4, 2.9, 3.4, 3.9], "epsilon_2": [2.56, 3.78, 8.098, 10.664, 11.845, 11.25, 9.308]}, "each_cells_hse06_gap_between_levels_at_gamma_ev": [1.056, 0.433, null, 1.079, 0.395, 0.798], "hse06_shift_of_the_spectrum_ev": 0.36, "each_cells_refractive_index": [3.26, 3.279, 3.381, 3.504, 3.522, 3.416], "notes_on_the_results": {"why_null": "Values of youngs_modulus_gpa and reuss_lower_bound_on_youngs_modulus_gpa that aren't known to be sound are left out.", "remarks": ["Cell 2 gave no response to a field. As VASP had left it, its gap in r²SCAN is under 0.25 eV, which is too narrow for a finite field.", "Cell 3 gave no response to a field. As VASP had left it, its gap in r²SCAN is under 0.25 eV, which is too narrow for a finite field.", "HSE06's highest filled and lowest empty levels at Γ may be a defect's.", "HSE06's shift is how much further apart it puts the six levels on each side of the gap, on average, than r²SCAN does.", "Tauc's line is fitted to the cells' mean r²SCAN spectrum of independent electrons, raised by HSE06's shift, where α is 100,000 to 400,000 cm⁻¹.", "The cells that have a spectrum have a mean density of 4.893 g/cm³.", "The index depends on the place and the shape of its cut. With a linear ramp from 0.2 eV below the cut to 0.2 eV above it, in place of the cap, it would be 3.537."]}, "run_times": ["melt and quench on a learned NEP in LAMMPS, and an anneal on PET-MAD-S 1.6, 6 runs (100 atoms): 1,211 to 1,573 s each on 4 vCPUs (AMD EPYC).", "r²SCAN+rVV10 relaxation in our DFT code, 6 runs (100 atoms): 98 to 209 s each on 8 vCPUs (AMD EPYC).", "r²SCAN optical spectrum and HSE06 levels in our DFT code, 6 runs (100 atoms): 129 to 276 s each on 16 vCPUs (AMD EPYC, Intel Xeon)."]}